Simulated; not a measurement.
{"series": "TaF3* → TaF2* + F*, on the clean faces of conductors", "what_changes": "the face", "about": "These values are gathered from the members' own records, and the series may have further members that aren't given here. A pair of members is compared in the methods that have both. The methods disagree on it if two put it in opposite orders, each by more than any stated margin, and it's otherwise too close to tell if one is within that margin. Signs are counted likewise. A percentage is null where the mean size is within the margin. Agreement between methods doesn't show that they're right.", "quantities": [{"quantity": "the reaction's energy, in eV", "methods_and_checks": ["Plane-wave PAW DFT. rev-vdW-DF2 made the structures and vibrations, from starts that learned potentials proposed, and r²SCAN+rVV10, optB88-vdW and RPBE are single points on those structures. optB88-vdW is close kin to rev-vdW-DF2, so their agreement shows little, and RPBE has no dispersion, so it binds large fragments too weakly. A star marks what is adsorbed. Each fragment is alone in its cell on a clean face, where a film that grows is crowded and rough. Energies are electronic, with no zero-point energy unless they say so. Against 9 binding energies of H, O and small molecules on Ru, Rh and Ir, derived from measurements, the mean absolute error was 0.33 eV (29% of the mean size) in rev-vdW-DF2, 0.49 (43%) in r²SCAN+rVV10, 0.33 (29%) in optB88-vdW and 0.29 (25%) in RPBE. In rev-vdW-DF2, all of them were too strong. RPBE's error is mostly that of NH₃ and two alkanes, which it binds too weakly or not at all. In rev-vdW-DF2, 7 differences between them of over 0.2 eV (0.61 on average) were 25% off, and 100% had the right sign. So rev-vdW-DF2 missed our pass mark (0.2 eV and 25%, with differences under 50% off and 85% right in sign). Trends between faces are barely tested. No measured case had a halogen, a precursor or a large ligand, or was on Mo or a compound. In all 26 whole reactions that were checked against tabulated enthalpies (of metal halides, carbonyls and RuO₄), all four methods put the way from the gaseous precursor to the film too far uphill, by a mean 1.6 to 1.9 eV a molecule (47% to 57% of the mean size). Their spread doesn't show this error, and how it's shared among the steps is unknown."], "members": [{"member": "Al₃Ta(110)", "rev-vdW-DF2": 0.27, "r²SCAN+rVV10": 0.36, "optB88-vdW": 0.3, "RPBE": -0.01}, {"member": "TaSi₂(10-12)", "rev-vdW-DF2": -0.16, "r²SCAN+rVV10": -0.12, "optB88-vdW": -0.13, "RPBE": -0.41}, {"member": "ε-TaN(10-11)", "rev-vdW-DF2": -0.48, "r²SCAN+rVV10": -0.43, "optB88-vdW": -0.49, "RPBE": -0.62}], "agreement": {"margin": 0.05, "all methods but RPBE": {"on_each_member's_sign": {"agree": 3, "disagree": 0}, "on_each_pair's_order": {"agree": 3, "disagree": 0}}, "all methods": {"on_each_member's_sign": {"agree": 2, "disagree": 0, "too_close_to_tell": 1}, "on_each_pair's_order": {"agree": 3, "disagree": 0}}, "r²SCAN+rVV10 against rev-vdW-DF2": {"on_each_member's_sign": {"agree": 3, "disagree": 0}, "on_each_pair's_order": {"agree": 3, "disagree": 0}, "mean_difference": 0.06, "mean_absolute_difference_as_percent_of_the_mean_size": 19.8, "mean_absolute_difference_in_changes_between_members_as_percent_of_their_mean_size": 6.7}, "optB88-vdW against rev-vdW-DF2": {"on_each_member's_sign": {"agree": 3, "disagree": 0}, "on_each_pair's_order": {"agree": 3, "disagree": 0}, "mean_difference": 0.0167, "mean_absolute_difference_as_percent_of_the_mean_size": 7.7, "mean_absolute_difference_in_changes_between_members_as_percent_of_their_mean_size": 5.3}, "RPBE against rev-vdW-DF2": {"on_each_member's_sign": {"agree": 2, "disagree": 0, "too_close_to_tell": 1}, "on_each_pair's_order": {"agree": 3, "disagree": 0}, "mean_difference": -0.223, "mean_absolute_difference_as_percent_of_the_mean_size": 73.6, "mean_absolute_difference_in_changes_between_members_as_percent_of_their_mean_size": 18.7}}}, {"quantity": "the barrier, as the rise from the reactants to the highest of them, the top and the products, in eV", "methods_and_checks": ["Plane-wave PAW DFT. rev-vdW-DF2 made the structures and vibrations, from starts that learned potentials proposed, and r²SCAN+rVV10, optB88-vdW and RPBE are single points on those structures. optB88-vdW is close kin to rev-vdW-DF2, so their agreement shows little, and RPBE has no dispersion, so it binds large fragments too weakly. A star marks what is adsorbed. Each fragment is alone in its cell on a clean face, where a film that grows is crowded and rough. Energies are electronic, with no zero-point energy unless they say so. Against 15 barriers of small molecules on Ru, Rh, Ir and NiAl, derived from measurements (three are those of functionals that match molecular beams, one of them RPBE), the mean absolute error was 0.41 eV (46% of the mean size) in rev-vdW-DF2, 0.50 (55%) in r²SCAN+rVV10, 0.35 (39%) in optB88-vdW and 0.16 (18%) in RPBE. On average rev-vdW-DF2 put the 7 from the gas 0.56 eV (77%) too low, the 5 splittings on the surface 0.29 eV (31%) too low and the 3 recombinations 0.28 eV (22%) too high. In rev-vdW-DF2, 29 differences between them of over 0.2 eV (0.87 on average) were 58% off, and 86% had the right sign. So rev-vdW-DF2 missed our pass mark (0.2 eV and 25%, with differences under 50% off and 85% right in sign). RPBE met it. Trends between faces are barely tested. No measured case had a halogen, a precursor or a large ligand, or was on Mo or a silicide. In all 26 whole reactions that were checked against tabulated enthalpies (of metal halides, carbonyls and RuO₄), all four methods put the way from the gaseous precursor to the film too far uphill, by a mean 1.6 to 1.9 eV a molecule (47% to 57% of the mean size). Their spread doesn't show this error, and how it's shared among the steps is unknown."], "members": [{"member": "Al₃Ta(110)", "rev-vdW-DF2": 0.36, "r²SCAN+rVV10": 0.46, "optB88-vdW": 0.36, "RPBE": 0.27}, {"member": "TaSi₂(10-12)", "r²SCAN+rVV10": 0.58, "optB88-vdW": 0.54, "RPBE": 0.38}, {"member": "ε-TaN(10-11)", "rev-vdW-DF2": 0.42, "r²SCAN+rVV10": 0.43, "optB88-vdW": 0.42, "RPBE": 0.34}]}]}